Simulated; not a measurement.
{"step": "C2H4* → 2 CH2*", "face": "D0₂₃-ZrAl₃(110)", "about": "Part of a network of reactions for the thermal atomic layer deposition of ZrAl3 on itself. The slab was cut from the crystal at rev-vdW-DF2's lattice (a = 4.007, c = 17.296 Å), and is 8.6 Å thick, with its lowest 57% of atoms held and Al outermost. In rev-vdW-DF2 it had the lowest surface energy of 26 endings of 5 low-index faces that aren't polar, each in its smallest cell, at chemical potentials midway between those of the film's equilibria with its two neighbouring solids. In rev-vdW-DF2's tests of this slab with Cl, CO and an adatom, a finer k-mesh than the energies' moved an energy of adsorption by up to 0.03 eV (1.9%), a wider cell (where the site was the same) by 0.01 eV (0.7%), and more held layers by 0.05 eV (3.6%), where the percentages are of those energies' mean size. The film is taken to be this form of the crystal, though it may grow in another, or be amorphous.", "method": "Plane-wave PAW DFT in our DFT code. rev-vdW-DF2 made the structures and vibrations, from starts that learned potentials proposed, and r²SCAN+rVV10, optB88-vdW and RPBE are single points on those structures. optB88-vdW is close kin to rev-vdW-DF2, so their agreement shows little, and RPBE has no dispersion, so it binds large fragments too weakly. A star marks what is adsorbed. Each fragment is alone in its cell on a clean face, where a film that grows is crowded and rough. Energies are electronic, with no zero-point energy unless they say so. The slab is Al66Zr18, with its lowest 48 atoms held, in a cell of 1.47 nm² by 25 Å, with a dipole correction. Its k-mesh is 2×2 shifted for structures and 3×3 shifted for energies, which are extrapolated from a Gaussian smearing of 0.2 eV. Each energy had a search for lower electronic states. rev-vdW-DF2's also tested for a magnet, and the other methods have spin only where it found one. Wavenumbers are with the slab held still, so by the reduced mass the stretch of a bond to one of its atoms is too low, by up to about half where that atom is much the lighter. Reactants and products are each at their lowest found, and apart, from runs that aren't among those timed here. Free molecules and solids were relaxed in rev-vdW-DF2 too, in cells and meshes of their own, and each method has one cutoff for them and the slab. Atoms count as bonded within 1.22 times the sum of their covalent radii plus 0.1 Å, and hollows of different stacking aren't told apart.", "search": "The learned potential PET-MAD began 18 scans and 40 guesses with the bonds half made, and refined the lowest, which it also tried at 24 other places. Another learned potential climbed from 32 copies of the lowest tops. DFT tried 3 of the lowest paths, and a lower one may exist. Moves between sites and conformers are taken to be faster than the step. One calculator jumped between all these structures, which is the likely cause of any warning on its trajectory's energy.", "known_errors": ["Against 15 barriers of small molecules on Ru, Rh, Ir and NiAl, derived from measurements (three are those of functionals that match molecular beams, one of them RPBE), the mean absolute error was 0.41 eV (46% of the mean size) in rev-vdW-DF2, 0.50 (55%) in r²SCAN+rVV10, 0.35 (39%) in optB88-vdW and 0.16 (18%) in RPBE. On average rev-vdW-DF2 put the 7 from the gas 0.56 eV (77%) too low, the 5 splittings on the surface 0.29 eV (31%) too low and the 3 recombinations 0.28 eV (22%) too high. In rev-vdW-DF2, 29 differences between them of over 0.2 eV (0.87 on average) were 58% off, and 86% had the right sign. So rev-vdW-DF2 missed our pass mark (0.2 eV and 25%, with differences under 50% off and 85% right in sign). RPBE met it. Trends between faces are barely tested. No measured case had a halogen, a precursor or a large ligand, or was on Mo or a silicide.", "A random 162 steps were searched again on PET-MAD alone, about three times as hard and from another seed. In rev-vdW-DF2 its top was over 0.1 eV lower (about 14% of a typical barrier) in 24, and that much higher in 11. Only 10 of the lower ones were converged saddles that lead to the products, and those were at most 0.5 eV lower.", "As a test of the program alone, VASP made r²SCAN+rVV10 single points on the same structures for 1099 steps of smaller fragments without spin. Its barriers differed from our DFT code's by a mean 0.004 eV (0.6% of their mean size), and by at most 0.03."], "outcome": "The top is a saddle that was converged on DFT's forces, with a negative curvature along its mode. DFT relaxations from its two sides gave the structures before and after it. Those could stop at 0.05 eV/Å, so either may be a shelf and no true minimum.", "top_above_the_reactants_eV": {"rev-vdW-DF2": 1.67, "r²SCAN+rVV10": 1.71, "optB88-vdW": 1.71, "RPBE": 1.83, "range": "0.16 eV, 9% of their mean size (0.04 eV without RPBE)"}, "top_above_the_free_molecule_eV": {"rev-vdW-DF2": 0.64, "r²SCAN+rVV10": 0.63, "optB88-vdW": 0.64, "RPBE": 1.28, "range": "0.65 eV, 82% of their mean size (0.01 eV without RPBE)", "signs": "agree"}, "reaction_energy_eV": {"rev-vdW-DF2": -0.59, "r²SCAN+rVV10": -0.69, "optB88-vdW": -0.62, "RPBE": -0.53, "range": "0.16 eV, 26% of their mean size (0.10 eV without RPBE)", "signs": "agree"}, "rates": {"about": "By transition-state theory, at kT/h over the highest in free energy of the top and the two sides, with no tunnelling, diffusion or count of equivalent paths. Where two fragments meet, a constant is per site, and is to be multiplied by both coverages. The adsorbate's atoms vibrate harmonically on a rigid slab, with imaginary modes and those under 50 cm⁻¹ raised to that, which understates the entropy of what is loosely bound.", "°C": [200, 300, 400], "forward": {"rev-vdW-DF2_zero_point_change_to_the_top_eV": -0.11, "rev-vdW-DF2_prefactor_over_the_top_at_300_°C_per_s": "1.0e+13", "log10_rate_constant_per_s": {"rev-vdW-DF2": [-3.7, -0.7, 1.4], "r²SCAN+rVV10": [-4.1, -1.0, 1.2], "optB88-vdW": [-4.2, -1.1, 1.1], "RPBE": [-5.4, -2.1, 0.2], "range": [1.7, 1.4, 1.2], "range_without_RPBE": [0.5, 0.4, 0.3]}}, "backward": {"rev-vdW-DF2_zero_point_change_to_the_top_eV": -0.02, "rev-vdW-DF2_prefactor_over_the_top_at_300_°C_per_s": "1.5e+13", "log10_rate_constant_per_s": {"rev-vdW-DF2": [-10.7, -6.5, -3.5], "r²SCAN+rVV10": [-12.2, -7.7, -4.6], "optB88-vdW": [-11.5, -7.1, -4.1], "RPBE": [-11.9, -7.4, -4.3], "range": [1.5, 1.2, 1.1], "range_without_RPBE": [1.5, 1.2, 1.1]}}, "from_the_gas": {"about": "Of an ideal gas that is trapped at every collision, and then either leaves or takes this step, on 15 sites a nm².", "collisions_per_site_and_s_at_10_Pa": [15000.0, 14000.0, 13000.0], "log10_chance_per_collision": {"rev-vdW-DF2": [-9.8, -8.6, -7.7], "r²SCAN+rVV10": [-9.7, -8.5, -7.6], "optB88-vdW": [-9.7, -8.6, -7.7], "RPBE": [-16.6, -14.2, -12.5], "range": [6.9, 5.7, 4.9], "range_without_RPBE": [0.1, 0.1, 0.1]}}}, "in_rev-vdW-DF2": {"apart": {"C2H4*": "C to 1 Al (×2)", "CH2*": "C to 2 Al"}, "along_the_path": {"before": {"eV_against_the_top_on_the_structures_mesh": -1.63, "parting_C1–C4_Å": 1.54, "bonded": "C to 1 Al (×2)"}, "top": {"eV_against_the_top_on_the_structures_mesh": 0.0, "parting_C1–C4_Å": 2.31, "bonded": "C to 2 Al; C to 1 Al and 1 Zr"}, "after": {"eV_against_the_top_on_the_structures_mesh": -1.34, "parting_C1–C4_Å": 3.2, "bonded": "C to 2 Al; C to 2 Al and 1 Zr"}}, "at_the_top": {"bonds_to_the_slab_Å": {"C1–Al(s)": [2.06, 2.07], "C4–Al(s)": [2.02], "C4–Zr(s)": [2.68]}, "own_bonds_Å": {"C1–H2": 1.1, "C1–H3": 1.1, "C4–H5": 1.1, "C4–H6": 1.09}, "bader_charge_e": -1.8, "bader_charges_e": {"C1": -1.12, "H2": 0.04, "H3": 0.03, "C4": -0.78, "H5": 0.02, "H6": 0.0}, "work_function_eV": {"clean": 4.21, "with_it": 4.05}, "d_band_centre_of_the_bonded_atoms_when_clean_eV": 1.24, "largest_move_of_a_slab_atom_Å": 0.28, "wavenumbers_cm-1": "406i 91 154 316 434 452 514 586 689 750 838 900 1317 1335 2937 2940 3034 3057", "structure_Å": "C1 0.00 0.00 1.51; H2 0.81 -0.39 2.14; H3 -0.78 0.43 2.16; C4 -0.20 -2.26 1.08; H5 -0.80 -2.62 1.94; H6 0.86 -2.28 1.34; Al(s) -1.17 -0.83 0.03; Al(s) 0.91 1.16 0.07; Zr(s) -0.59 -3.27 -1.38"}}, "notes": ["No barrier was sought between the gas and its adsorbed state."], "run_times": ["a search for a fragment's poses with the learned potential PET-MAD (90 atoms): 167 s on 16 vCPUs (AMD EPYC).", "a search for a step's saddles with the learned potential PET-MAD (90 atoms): 1,435 s on 16 vCPUs (AMD EPYC).", "rev-vdW-DF2 search for a saddle and its ends in our DFT code, with the learned potential PET-MAD choosing the steps (90 atoms): 758 s on 16 vCPUs (AMD EPYC).", "rev-vdW-DF2 relaxation of a slab in our DFT code (84 atoms): 34 s on 16 vCPUs (Intel Xeon).", "rev-vdW-DF2 single point on a slab in our DFT code, with a search for lower electronic states, 3 runs (84 to 90 atoms): 63 to 426 s each on 16 vCPUs (AMD EPYC, Intel Xeon).", "r²SCAN+rVV10 single point on a slab in our DFT code, with a search for lower electronic states, 2 runs (84 to 90 atoms): 99 to 168 s each on 16 vCPUs (AMD EPYC, Intel Xeon).", "optB88-vdW single point on a slab in our DFT code, with a search for lower electronic states, 2 runs (84 to 90 atoms): 43 to 56 s each on 16 vCPUs (AMD EPYC).", "RPBE single point on a slab in our DFT code, with a search for lower electronic states, 2 runs (84 to 90 atoms): 31 to 32 s each on 16 vCPUs (AMD EPYC).", "searches for saddles and their ends with a learned potential, and not DFT (90 atoms): 13 s on one shared H100.", "rev-vdW-DF2 force constants of an adsorbate by finite differences in our DFT code (90 atoms): 778 s on 16 vCPUs (Intel Xeon)."]}